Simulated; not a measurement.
{"formula": "Rb2KAsF6", "space_group": "Fm-3m", "property": "orbital make-up of the electronic states", "method": {"name": "r²SCAN, with Löwdin's projections of the states", "program": "our DFT code", "known_error": "In our tests on 61 crystals, our DFT code and VASP agreed within 0.05 eV on a centre and 1 point on a share nine times in ten, but another choice of orbitals often changes a share by 10 to 60% of itself, and typically moves a centre by 0.1 eV, or by 0.3 for an early metal's d and 0.7 for a metal's p."}, "notes": ["Our DFT code projects the states on free atoms' orbitals, made orthogonal by Löwdin's method, and our own script averages over energy, so counts and shares are approximate.", "A shell's centre is the mean energy of the middle 80% of its filled states, over all its element's atoms, and its marks are the means around their 10% and 90% points. Its count includes its share of the bonds, so a formally empty shell has one too.", "What a shell has below the lowest energy that is counted, as in the 2s bands of N, O and F, is left out, so its count can be short.", "Energies are from the valence-band top, and states are counted down to −12 eV, or −17 for Rb 4p, K 3p and As 4s. A shell may have gaps between its marks, so its centre is a mean and needn't be a level. Weight in a distant band can pull a mark far out, and the centre too.", "The shares of the highest filled and the lowest empty state are means over any states that are degenerate with them. Those within 0.3 eV can differ, since a flatter band nearby can outweigh that state.", "These states are calculated without spin–orbit coupling, which would split Rb 4p.", "The remaining notes are on the crystal's structure and ground state.", "The gap of a halide in r²SCAN is typically 25 to 35% too narrow, by our tests."], "caution": "Some of these results are doubtful; see the notes after them.", "values": {"filled_shells": {"Rb 4p": {"electrons_per_atom": 6.0, "centre_eV": -10.03, "lower_mark_eV": -10.1, "upper_mark_eV": -10.0}, "K 3p": {"electrons_per_atom": 6.0, "centre_eV": -11.69, "lower_mark_eV": -11.8, "upper_mark_eV": -11.3}, "As 4s": {"electrons_per_atom": 1.8, "centre_eV": -7.13, "lower_mark_eV": -10.5, "upper_mark_eV": -0.1}, "As 4p": {"electrons_per_atom": 1.2, "centre_eV": -5.55, "lower_mark_eV": -5.7, "upper_mark_eV": -5.5}, "F 2p": {"electrons_per_atom": 5.7, "centre_eV": -3.73, "lower_mark_eV": -5.5, "upper_mark_eV": -2.8}}, "shares_within_0.3_eV_of_the_valence_band_top_percent": {"F 2p": 64, "As 4s": 31, "the rest": 5}, "shares_within_0.3_eV_of_the_conduction_band_bottom_percent": {"As 4p": 45, "F 2p": 14, "As 4s": 1, "the rest": 40}, "shares_of_the_highest_filled_state_percent": {"F 2p": 65, "As 4s": 31, "the rest": 4}, "shares_of_the_lowest_empty_state_percent": {"As 4p": 47, "F 2p": 13, "the rest": 40}}, "structure": {"cell": {"a": 9.084}, "sites": [["Rb", "8c", 0.25, 0.25, 0.25], ["K", "4a", 0, 0, 0], ["As", "4b", 0.5, 0.5, 0.5], ["F", "24e", 0.2745, 0, 0]], "relaxed_in": "r²SCAN", "starting_structure": "a calculated one from the Materials Project"}, "ground_state": {"method": "r²SCAN", "program": "our DFT code", "energy_above_hull_meV_per_atom": 76, "magnetic_order": "none"}, "notes_on_the_results": {"notes": ["The highest energy at which Rb 4p holds most of the states is −9.94 eV, and the next band begins 4.20 eV above that. The highest energy at which K 3p holds most of the states is −11.64 eV, and the next band begins 1.30 eV above that.", "The rest of the states lies in shells that aren't named, such as most elements' outer s, or in no orbital, as between the atoms. At the conduction-band bottom it is so large that the named shells are a poor description. Most metals' empty p shells aren't projected on, so their neighbours' counts and shares take in part of that weight.", "The remaining notes are on the crystal's structure and ground state.", "Another structure of this formula, one from OQMD in space group P2_1/c, lies 11 meV per atom below the crystal."]}, "run_times": {"this_property": ["Our DFT code, r²SCAN single point with density of states (10 atoms, 5×5×5 k-mesh, 11×11×11 k-mesh for the density of states): 4 s on 16 vCPUs (AMD EPYC)."]}}